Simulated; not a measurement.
{"material": "Ge/Al₀.₆₂₅Ga₀.₃₇₅As on Ge(110)", "family": "junctions between semiconductors of different families", "design": {"substrate": "Ge", "face": "110", "first": "Ge", "second": "Al0.625Ga0.375As"}, "junction": "Ge/Al₀.₆₂₅Ga₀.₃₇₅As on Ge(110)", "substrate": "Ge", "face": "110", "method": "VASP. Each layer is strained to the substrate's lattice and relaxed in r²SCAN+rVV10. Its band edges are HSE06's, plus the shift that spin–orbit coupling gives the valence edge in r²SCAN. A superlattice of the two, relaxed in r²SCAN, lines them up. An alloy's conduction edge is the centre of its lowest unfolded valley. Its valence edge comes from the centre of its cell's three top levels, split again by the standard three-band formula, with its parents' calculated splitting under this strain and the cell's own strength of spin–orbit coupling.", "check_against_measurements": {"summary": "Against 14 measured junctions between families, the barrier for holes missed by 0.38 eV on average and by up to 0.75. Ten have germanium or its tin alloy as one side, six of them from one laboratory, and all ten steps came out too large in size. Only two join a III–V to a II–VI, and both came out about 0.2 eV too small. The other two, with silicon and copper chloride, came out 0.6 eV too small, and silicon-rich layers were left out of these rules after that was seen. Ten were measured on (001), where the offset depends on the interface's make-up, and all were calculated on (110). Barriers for electrons missed by 0.34 on average, their changes were no better than predicting none, and the gaps weren't scored.", "properties": {"barrier for holes": {"bar": "missed, with values 0.38 eV off on average against a bar of 0.34, though its error in a change is 0.17 where predicting no change has 0.49", "least_change_taken_as_resolved": "0.65 eV"}}, "failed": {"barrier for electrons": "an error in a change of 0.34 eV, against a bar of 0.17 and 0.33 for predicting no change"}}, "limits": "The atoms are at rest and the interfaces abrupt. Each layer is taken as coherent and uniform, whether or not it could be grown so. This method's gaps are mostly too small, by up to about 0.3 eV in cubic III–V compounds, 0.5 in cubic II–VI ones and 0.9 in ZnO, so it can close a narrow gap that is really open. Real interfaces between families mix and dope each other, which is left out. Against the centre of the top levels in cells of 256 atoms, in r²SCAN without spin–orbit coupling, an alloy's valence edge was mostly within 0.04 eV, but up to 0.12 too low in alloys of very unlike anions, whose highest, partly localised level lay up to 0.18 above it. The small cell also mixes the valleys, so the conduction edge can lie 0.3 eV above the cell's lowest level, and is then uncertain by about 0.1.", "definition": "A barrier is the step in energy that a carrier meets in passing from the first layer into the second, as the mean of the superlattice's two interfaces. For electrons it is the second layer's conduction edge less the first's, and for holes the first layer's valence edge less the second's.", "barriers_eV": {"HSE06": {"electrons": 0.238, "holes": 0.998}, "HSE06 with spin–orbit coupling": {"electrons": 0.238, "holes": 0.996}}, "alignment_as_calculated": "of type I, with both carriers in the first layer, though its smaller barrier is near enough to zero for the method's error to change the type", "first_layer": {"material": "Ge", "cell": "four atoms", "unstrained_a_by_Vegards_law_A": 5.65, "mean_strain_in_plane_percent": 0.0, "strain_along_growth_axis_percent": -0.0, "mean_tensile_stress_in_plane_GPa": -0.1, "mean_bond_lengths_A": {"Ge–Ge": 2.447}, "band_gap_eV": {"HSE06": 0.812, "HSE06 with spin–orbit coupling": 0.716}, "HSE06_valleys_above_conduction_edge_eV": {"L": [-0.0, -0.0, 0.0, 0.0], "Γ": [0.09], "Δ": [0.24, 0.24, 0.24], "X": [0.44, 0.44, 0.44]}, "r2SCAN_splitting_of_top_two_valence_bands_eV": 0.0, "structure_before_relaxing": {"cell_A": [[3.995, 0.0, 0.0], [0.0, 5.65, 0.0], [0.0, 0.0, 3.995]], "symbols": ["Ge", "Ge", "Ge", "Ge"], "positions_A": [[0.0, 0.0, 0.999], [0.0, 1.412, 2.996], [1.998, 2.825, 2.996], [1.998, 4.238, 0.999]]}, "structure_after_relaxing": {"cell_A": [[3.995, 0.0, 0.0], [0.0, 5.65, 0.0], [0.0, 0.0, 3.995]], "symbols": ["Ge", "Ge", "Ge", "Ge"], "positions_A": [[0.0, 0.0, 0.999], [0.0, 1.412, 2.996], [1.998, 2.825, 2.996], [1.998, 4.238, 0.999]]}}, "second_layer": {"material": "Al0.625Ga0.375As", "cell": "one special quasirandom structure of 32 atoms", "unstrained_a_by_Vegards_law_A": 5.66, "mean_strain_in_plane_percent": -0.18, "strain_along_growth_axis_percent": 0.13, "mean_tensile_stress_in_plane_GPa": -0.3, "mean_bond_lengths_A": {"Al–As": 2.449, "Ga–As": 2.45}, "band_gap_eV": {"HSE06": 2.048, "HSE06 with spin–orbit coupling": 1.95}, "HSE06_valleys_above_conduction_edge_eV": {"X": [0.01, 0.01, 0.0], "Δ": [0.1, 0.1, 0.08], "Γ": [0.23], "L": [0.37, 0.38, 0.34, 0.34]}, "splitting_of_top_two_valence_bands_from_its_parents_under_this_strain_eV": 0.015, "small_cells_own_highest_level_above_the_valence_edge_eV": -0.0, "structure_before_relaxing": {"cell_A": [[7.99, 0.0, 0.0], [0.0, 11.3, 0.0], [0.0, 0.0, 8.013]], "symbols": ["Al", "As", "Al", "As", "Al", "As", "Al", "As", "Al", "As", "Al", "As", "Ga", "As", "Ga", "As", "Al", "As", "Al", "As", "Ga", "As", "Al", "As", "Ga", "As", "Al", "As", "Ga", "As", "Ga", "As"], "positions_A": [[0.0, 0.0, 1.002], [0.0, 1.412, 3.005], [1.998, 2.825, 3.005], [1.998, 4.238, 1.002], [0.0, 0.0, 5.008], [0.0, 1.412, 7.011], [1.998, 2.825, 7.011], [1.998, 4.238, 5.008], [0.0, 5.65, 1.002], [0.0, 7.062, 3.005], [1.998, 8.475, 3.005], [1.998, 9.888, 1.002], [0.0, 5.65, 5.008], [0.0, 7.062, 7.011], [1.998, 8.475, 7.011], [1.998, 9.888, 5.008], [3.995, 0.0, 1.002], [3.995, 1.412, 3.005], [5.993, 2.825, 3.005], [5.993, 4.238, 1.002], [3.995, 0.0, 5.008], [3.995, 1.412, 7.011], [5.993, 2.825, 7.011], [5.993, 4.238, 5.008], [3.995, 5.65, 1.002], [3.995, 7.062, 3.005], [5.993, 8.475, 3.005], [5.993, 9.888, 1.002], [3.995, 5.65, 5.008], [3.995, 7.062, 7.011], [5.993, 8.475, 7.011], [5.993, 9.888, 5.008]]}, "structure_after_relaxing": {"cell_A": [[7.99, 0.0, 0.0], [0.0, 11.3, 0.0], [0.0, 0.0, 8.015]], "symbols": ["Al", "As", "Al", "As", "Al", "As", "Al", "As", "Al", "As", "Al", "As", "Ga", "As", "Ga", "As", "Al", "As", "Al", "As", "Ga", "As", "Al", "As", "Ga", "As", "Al", "As", "Ga", "As", "Ga", "As"], "positions_A": [[0.0, -0.001, 0.999], [0.0, 1.412, 3.006], [1.999, 2.828, 3.006], [1.997, 4.236, 1.001], [0.0, 0.003, 5.013], [0.0, 1.415, 7.014], [1.999, 2.828, 7.013], [1.998, 4.236, 5.01], [-0.0, 5.652, 1.005], [0.0, 7.064, 3.006], [1.998, 8.471, 3.006], [1.997, 9.885, 1.004], [-0.0, 5.654, 5.01], [-0.0, 7.061, 7.014], [1.998, 8.475, 7.011], [1.996, 9.886, 5.007], [3.995, -0.003, 0.999], [3.995, 1.411, 3.004], [5.992, 2.828, 3.006], [5.994, 4.236, 1.001], [3.995, -0.002, 5.012], [3.995, 1.414, 7.014], [5.992, 2.828, 7.013], [5.993, 4.236, 5.01], [3.995, 5.652, 1.003], [3.995, 7.063, 3.006], [5.992, 8.471, 3.006], [5.993, 9.885, 1.004], [3.995, 5.652, 5.008], [3.995, 7.061, 7.013], [5.992, 8.475, 7.011], [5.994, 9.886, 5.007]]}}, "superlattice_before_relaxing": {"cell_A": [[7.99, 0.0, 0.0], [0.0, 11.3, 0.0], [0.0, 0.0, 32.011]], "symbols": ["Ge", "Ge", "Ge", "Ge", "Ge", "Ge", "Ge", "Ge", "Ge", "Ge", "Ge", "Ge", "Ge", "Ge", "Ge", "Ge", "Ge", "Ge", "Ge", "Ge", "Ge", "Ge", "Ge", "Ge", "Ge", "Ge", "Ge", "Ge", "Ge", "Ge", "Ge", "Ge", "Ge", "Ge", "Ge", "Ge", "Ge", "Ge", "Ge", "Ge", "Ge", "Ge", "Ge", "Ge", "Ge", "Ge", "Ge", "Ge", "Ge", "Ge", "Ge", "Ge", "Ge", "Ge", "Ge", "Ge", "Ge", "Ge", "Ge", "Ge", "Ge", "Ge", "Ge", "Ge", "Al", "As", "Al", "As", "Al", "As", "Al", "As", "Al", "As", "Al", "As", "Ga", "As", "Ga", "As", "Al", "As", "Al", "As", "Ga", "As", "Al", "As", "Ga", "As", "Al", "As", "Ga", "As", "Ga", "As", "Al", "As", "Al", "As", "Al", "As", "Al", "As", "Al", "As", "Al", "As", "Ga", "As", "Ga", "As", "Al", "As", "Al", "As", "Ga", "As", "Al", "As", "Ga", "As", "Al", "As", "Ga", "As", "Ga", "As"], "positions_A": [[7.99, 0.0, 0.999], [7.99, 1.412, 2.996], [1.998, 2.825, 2.996], [1.998, 4.238, 0.999], [7.99, 0.0, 4.994], [7.99, 1.412, 6.992], [1.998, 2.825, 6.992], [1.998, 4.238, 4.994], [7.99, 0.0, 8.989], [7.99, 1.412, 10.987], [1.998, 2.825, 10.987], [1.998, 4.238, 8.989], [7.99, 0.0, 12.984], [7.99, 1.412, 14.982], [1.998, 2.825, 14.982], [1.998, 4.238, 12.984], [7.99, 5.65, 0.999], [7.99, 7.062, 2.996], [1.998, 8.475, 2.996], [1.998, 9.888, 0.999], [7.99, 5.65, 4.994], [7.99, 7.062, 6.992], [1.998, 8.475, 6.992], [1.998, 9.888, 4.994], [7.99, 5.65, 8.989], [7.99, 7.062, 10.987], [1.998, 8.475, 10.987], [1.998, 9.888, 8.989], [7.99, 5.65, 12.984], [7.99, 7.062, 14.982], [1.998, 8.475, 14.982], [1.998, 9.888, 12.984], [3.995, 0.0, 0.999], [3.995, 1.412, 2.996], [5.993, 2.825, 2.996], [5.993, 4.238, 0.999], [3.995, 0.0, 4.994], [3.995, 1.412, 6.992], [5.993, 2.825, 6.992], [5.993, 4.238, 4.994], [3.995, 0.0, 8.989], [3.995, 1.412, 10.987], [5.993, 2.825, 10.987], [5.993, 4.238, 8.989], [3.995, 0.0, 12.984], [3.995, 1.412, 14.982], [5.993, 2.825, 14.982], [5.993, 4.238, 12.984], [3.995, 5.65, 0.999], [3.995, 7.062, 2.996], [5.993, 8.475, 2.996], [5.993, 9.888, 0.999], [3.995, 5.65, 4.994], [3.995, 7.062, 6.992], [5.993, 8.475, 6.992], [5.993, 9.888, 4.994], [3.995, 5.65, 8.989], [3.995, 7.062, 10.987], [5.993, 8.475, 10.987], [5.993, 9.888, 8.989], [3.995, 5.65, 12.984], [3.995, 7.062, 14.982], [5.993, 8.475, 14.982], [5.993, 9.888, 12.984], [0.0, 11.299, 16.98], [0.0, 1.412, 18.986], [1.999, 2.828, 18.987], [1.997, 4.236, 16.982], [0.0, 0.003, 20.994], [0.0, 1.415, 22.995], [1.999, 2.828, 22.993], [1.998, 4.236, 20.991], [7.99, 5.652, 16.985], [0.0, 7.064, 18.986], [1.998, 8.471, 18.987], [1.997, 9.885, 16.984], [7.99, 5.654, 20.99], [7.99, 7.061, 22.995], [1.998, 8.475, 22.992], [1.996, 9.886, 20.988], [3.995, 11.297, 16.979], [3.995, 1.411, 18.985], [5.992, 2.828, 18.987], [5.994, 4.236, 16.982], [3.995, 11.298, 20.993], [3.995, 1.414, 22.995], [5.992, 2.828, 22.993], [5.993, 4.236, 20.991], [3.995, 5.652, 16.983], [3.995, 7.063, 18.986], [5.992, 8.471, 18.987], [5.993, 9.885, 16.984], [3.995, 5.652, 20.989], [3.995, 7.061, 22.993], [5.992, 8.475, 22.992], [5.994, 9.886, 20.988], [0.0, 11.299, 24.995], [0.0, 1.412, 27.001], [1.999, 2.828, 27.002], [1.997, 4.236, 24.997], [0.0, 0.003, 29.009], [0.0, 1.415, 31.01], [1.999, 2.828, 31.009], [1.998, 4.236, 29.006], [7.99, 5.652, 25.0], [0.0, 7.064, 27.001], [1.998, 8.471, 27.002], [1.997, 9.885, 24.999], [7.99, 5.654, 29.005], [7.99, 7.061, 31.01], [1.998, 8.475, 31.007], [1.996, 9.886, 29.003], [3.995, 11.297, 24.994], [3.995, 1.411, 27.0], [5.992, 2.828, 27.002], [5.994, 4.236, 24.997], [3.995, 11.298, 29.008], [3.995, 1.414, 31.01], [5.992, 2.828, 31.009], [5.993, 4.236, 29.006], [3.995, 5.652, 24.999], [3.995, 7.063, 27.002], [5.992, 8.471, 27.002], [5.993, 9.885, 24.999], [3.995, 5.652, 29.004], [3.995, 7.061, 31.009], [5.992, 8.475, 31.007], [5.994, 9.886, 29.003]]}, "superlattice_after_relaxing": {"cell_A": [[7.99, 0.0, 0.0], [0.0, 11.3, 0.0], [0.0, 0.0, 32.011]], "symbols": ["Ge", "Ge", "Ge", "Ge", "Ge", "Ge", "Ge", "Ge", "Ge", "Ge", "Ge", "Ge", "Ge", "Ge", "Ge", "Ge", "Ge", "Ge", "Ge", "Ge", "Ge", "Ge", "Ge", "Ge", "Ge", "Ge", "Ge", "Ge", "Ge", "Ge", "Ge", "Ge", "Ge", "Ge", "Ge", "Ge", "Ge", "Ge", "Ge", "Ge", "Ge", "Ge", "Ge", "Ge", "Ge", "Ge", "Ge", "Ge", "Ge", "Ge", "Ge", "Ge", "Ge", "Ge", "Ge", "Ge", "Ge", "Ge", "Ge", "Ge", "Ge", "Ge", "Ge", "Ge", "Al", "As", "Al", "As", "Al", "As", "Al", "As", "Al", "As", "Al", "As", "Ga", "As", "Ga", "As", "Al", "As", "Al", "As", "Ga", "As", "Al", "As", "Ga", "As", "Al", "As", "Ga", "As", "Ga", "As", "Al", "As", "Al", "As", "Al", "As", "Al", "As", "Al", "As", "Al", "As", "Ga", "As", "Ga", "As", "Al", "As", "Al", "As", "Ga", "As", "Al", "As", "Ga", "As", "Al", "As", "Ga", "As", "Ga", "As"], "positions_A": [[7.99, 0.023, 1.034], [7.99, 1.509, 2.987], [1.998, 2.924, 2.995], [1.999, 4.265, 0.955], [7.99, 0.084, 4.983], [7.99, 1.494, 6.985], [1.998, 2.907, 6.999], [1.998, 4.318, 5.001], [7.99, 0.082, 8.984], [7.99, 1.493, 10.981], [1.997, 2.907, 11.0], [1.997, 4.318, 8.999], [7.99, 0.097, 12.985], [7.99, 1.438, 15.025], [1.998, 2.846, 14.941], [1.995, 4.332, 12.995], [7.99, 5.674, 1.031], [7.99, 7.155, 2.984], [1.997, 8.567, 3.003], [1.998, 9.913, 0.967], [7.99, 5.732, 4.982], [7.99, 7.143, 6.983], [1.998, 8.556, 6.999], [1.998, 9.971, 5.002], [7.99, 5.732, 8.984], [7.99, 7.145, 10.98], [1.998, 8.558, 11.0], [1.998, 9.968, 8.998], [7.99, 5.748, 12.981], [7.99, 7.083, 15.025], [1.993, 8.496, 14.942], [1.999, 9.984, 12.995], [3.995, 0.023, 1.03], [3.995, 1.509, 2.985], [5.993, 2.924, 2.995], [5.991, 4.265, 0.955], [3.995, 0.084, 4.982], [3.995, 1.494, 6.984], [5.993, 2.907, 6.999], [5.993, 4.318, 5.001], [3.995, 0.082, 8.983], [3.995, 1.494, 10.98], [5.993, 2.907, 11.0], [5.993, 4.318, 8.999], [3.995, 0.099, 12.983], [3.995, 1.437, 15.024], [5.992, 2.846, 14.941], [5.995, 4.332, 12.995], [3.995, 5.675, 1.032], [3.995, 7.156, 2.985], [5.993, 8.567, 3.003], [5.992, 9.913, 0.967], [3.995, 5.731, 4.982], [3.995, 7.142, 6.984], [5.993, 8.556, 6.999], [5.993, 9.971, 5.002], [3.995, 5.731, 8.985], [3.995, 7.145, 10.982], [5.993, 8.558, 11.0], [5.993, 9.968, 8.998], [3.995, 5.741, 12.98], [3.995, 7.092, 15.013], [5.997, 8.496, 14.942], [5.991, 9.984, 12.995], [0.0, 11.26, 16.99], [0.0, 1.334, 19.016], [2.001, 2.74, 18.992], [2.003, 4.185, 17.006], [0.0, -0.072, 21.013], [0.0, 1.341, 23.006], [1.999, 2.751, 22.988], [1.998, 4.159, 20.987], [7.99, 5.605, 16.99], [0.0, 6.98, 19.014], [2.0, 8.381, 18.999], [1.997, 9.831, 17.012], [7.99, 5.576, 21.01], [7.99, 6.987, 23.007], [1.998, 8.401, 22.987], [1.994, 9.812, 20.986], [3.995, 11.256, 16.989], [3.995, 1.329, 19.015], [5.99, 2.74, 18.992], [5.987, 4.185, 17.006], [3.995, 11.22, 21.013], [3.995, 1.339, 23.006], [5.991, 2.751, 22.988], [5.992, 4.159, 20.987], [3.995, 5.628, 16.96], [3.995, 6.978, 19.008], [5.991, 8.381, 18.999], [5.993, 9.831, 17.012], [3.995, 5.576, 21.003], [3.995, 6.988, 23.0], [5.992, 8.401, 22.987], [5.996, 9.812, 20.986], [-0.0, 11.222, 24.998], [-0.0, 1.335, 27.001], [1.999, 2.747, 26.98], [1.996, 4.16, 24.984], [-0.0, -0.091, 28.995], [-0.0, 1.359, 30.977], [1.997, 2.786, 31.001], [1.998, 4.153, 28.974], [7.99, 5.574, 25.003], [-0.0, 6.986, 27.001], [1.998, 8.392, 26.986], [1.997, 9.81, 24.991], [7.99, 5.568, 29.002], [7.99, 7.019, 30.984], [1.999, 8.451, 31.031], [1.994, 9.798, 28.98], [3.995, 11.218, 24.997], [3.995, 1.334, 26.998], [5.991, 2.747, 26.98], [5.994, 4.16, 24.984], [3.995, 11.203, 28.995], [3.995, 1.36, 30.975], [5.993, 2.786, 31.001], [5.993, 4.153, 28.974], [3.995, 5.576, 24.997], [3.995, 6.986, 27.0], [5.992, 8.392, 26.986], [5.993, 9.81, 24.991], [3.995, 5.568, 28.998], [3.995, 7.018, 30.983], [5.991, 8.451, 31.031], [5.996, 9.798, 28.98]]}, "run_times": ["r²SCAN+rVV10 relaxation of a strained layer in VASP, 2 runs (4 to 32 atoms): 65 to 531 s each on 16 vCPUs (AMD EPYC, Intel Xeon).", "r²SCAN and HSE06 levels of a strained layer in VASP, 2 runs (4 to 32 atoms): 246 to 722 s each on 16 vCPUs (Intel Xeon).", "r²SCAN levels of a strained layer, without and with spin–orbit coupling, in VASP, 2 runs (4 to 32 atoms): 62 to 368 s each on 16 vCPUs (Intel Xeon).", "r²SCAN relaxation of the superlattice in VASP (128 atoms): 3,414 s on 60 vCPUs (AMD EPYC)."]}